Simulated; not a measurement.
{"formula": "Bi(CO3)F", "space_group": "P-62m", "property": "spin–orbit splittings at the band edges", "method": {"name": "r²SCAN with spin–orbit coupling", "program": "dft", "known_error": "In our tests on 11 semiconductors with no atom heavier than tellurium, r²SCAN's split-off energies were typically 5% under the measured ones (in Carrier and Wei, arXiv:cond-mat/0403409), while its gaps are usually too narrow, and its spin splittings have had only one test against measurement (Sakano et al., arXiv:1205.3005)."}, "notes": ["The bands, and so the gap, were made self-consistent with spin–orbit coupling, with no atom moved.", "The remaining notes are on the crystal's structure and ground state.", "With spin–orbit coupling a gap in r²SCAN is usually too narrow, so it needn't be nearer the real one than the gap without."], "values": {"r²SCAN_gap_without_the_coupling_eV": 3.83, "r²SCAN_gap_with_the_coupling_eV": 3.02, "valence_top_at": "M", "conduction_bottom_at": "Γ", "valence_spin_splitting_meV": 0, "valence_spin_splitting_coefficient_α_eV_Å": "under 0.05", "conduction_spin_splitting_meV": 0, "conduction_spin_splitting_coefficient_α_eV_Å": "under 0.05"}, "structure": {"cell": {"a": 7.118, "c": 4.836}, "sites": [["Bi", "3f", 0.3235, 0, 0], ["C", "3g", 0.6077, 0, 0.5], ["O", "3g", 0.4258, 0, 0.5], ["O", "6i", 0.6931, 0, 0.2677], ["F", "1a", 0, 0, 0], ["F", "2c", "1/3", "2/3", 0]], "relaxed_in": "r²SCAN", "starting_structure": "a guess, made by putting other elements into another crystal's structure, and relaxing or resizing it with learned potentials"}, "ground_state": {"method": "r²SCAN", "program": "dft", "energy_above_hull_meV_per_atom": 13, "magnetic_order": "none"}, "notes_on_the_results": {"notes": ["Without the coupling, the valence edge at M has three levels within 106 meV. With it, the second pair of levels there lies 84 meV lower than the first, and the third 105 meV lower. The closest fit to one threefold level has a split-off energy of under 1 meV. That doesn't count as a value, since unrelated levels can fit so small an energy by chance.", "Without the coupling, the conduction edge isn't a threefold level that lies clear of the other bands, so it gets no split-off energy.", "Spins at the valence edge: the band's two branches lie within 1 meV of each other. Near M they have no splitting that is linear in k, or one with a coefficient under 0.05 eV Å. The fit gives about 0.024, which is too small to be resolved here.", "Spins at the conduction edge: the band's two branches lie within 1 meV of each other. Near Γ they have no splitting that is linear in k, or one with a coefficient under 0.05 eV Å.", "The remaining notes are on the crystal's structure and ground state.", "Without spin–orbit coupling, a wide gap in r²SCAN of an oxide of Bi is typically within about 10% of the measured edge of absorption."]}, "run_times": {"this_property": ["r²SCAN+SOC single point with band energies (18 atoms, 80 k-points, with a search for the band edges over many further k-points): 28 s on 16 vCPUs (AMD EPYC)."]}}